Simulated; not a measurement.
{"formula": "LaNi", "space_group": "Cmcm", "property": "relaxed structure and formation energy", "method": {"name": "r²SCAN", "program": "dft", "known_error": "On alloys and other crystals with few anions or none in our tests, it missed measured formation enthalpies by 0.05 eV per atom and volumes by 1.5% on average."}, "notes": ["A learned potential took the relaxation's first steps, and DFT finished it. No distortion of lower symmetry was looked for, except any that an order of spins or orbitals brings, so the crystal may be unstable against one.", "The hull is built from a list of measured and predicted phases of these elements, in the same method. Most of those were relaxed by a learned potential and then loosely by DFT, which in a few left the potential's cell as it was.", "In our tests the cohesive energies of 22 transition metals missed by 0.4 eV per atom on average, and a compound carries its elements' errors in proportion.", "The states at the Fermi level are averaged over about 0.1 eV.", "The formation energy is relative to double hcp La and ferromagnetic fcc Ni."], "caution": "Some of these results are doubtful; see the notes after them.", "values": {"formation_energy_eV_per_atom": -0.264, "energy_above_hull_meV_per_atom": 0, "cohesive_energy_eV_per_atom": 4.56, "band_gap_eV": 0.0, "states_at_fermi_level_per_eV_per_atom": 0.79, "unenhanced_sommerfeld_coefficient_mJ_per_K2_per_mol_of_atoms": 1.87, "density_g_per_cm3": 7.21, "volume_Å3_per_atom": 22.74, "magnetic_order": "none", "dimensions_of_bonding": 3, "is_polar": false, "nearest_neighbours_Å": {"Ni–Ni": 2.69, "La–Ni": 2.96}, "neighbours": {"La": "7 Ni (6 at 2.96 and 1 at 3.25 Å) and 8 La (2 at 3.64, 2 at 3.82 and 4 at 3.87 Å)", "Ni": "2 Ni at 2.69 Å and 7 La (6 at 2.96 and 1 at 3.25 Å)"}, "lowest_mixture_of_other_formulas": [{"formula": "La3Ni4", "space_group": "Cmcm", "share_of_atoms": 0.583, "formation_energy_eV_per_atom": -0.265, "structure_is_from": "Alexandria"}, {"formula": "La3Ni2", "space_group": "C2/m", "share_of_atoms": 0.417, "formation_energy_eV_per_atom": -0.227, "structure_is_by_analogy": true}], "energy_above_that_mixture_meV_per_atom": -15}, "measured": ["Measured: Sommerfeld coefficient 2.5 mJ/(K²·mol of atoms).", "Measured: band gap 0 eV (a metal, no gap).", "Measured: formation enthalpy -49.6 kJ/mol (298 K, high temperature calorimetry).", "Measured: formation enthalpy -49.6 kJ/mol (CrB type)."], "structure": {"cell": {"a": 3.82, "b": 11.039, "c": 4.315}, "sites": [["La", "4c", 0, 0.1327, 0.25], ["Ni", "4c", 0, 0.4273, 0.25]], "relaxed_in": "r²SCAN", "before_relaxation": {"source": "a calculated one from the Materials Project", "space_group": "Cmcm", "cell": {"a": 3.81, "b": 10.904, "c": 4.363}, "sites": [["La", "4c", 0, 0.1335, 0.25], ["Ni", "4c", 0, 0.4272, 0.25]]}}, "notes_on_the_results": {"notes": ["Another structure of this formula, one built by analogy with a form of TbNi, in space group Pnma, lies 5 meV per atom above the crystal, which counts as a tie, and has nearly the same volume.", "The relaxed crystal is itself among the listed phases, one from the Materials Project, and the Materials Project or the COD lists a sample in its space group.", "No lower state came from starting with parallel or opposed spins."]}, "run_times": {"relaxation_and_ground_state": ["r²SCAN single point, 11 runs: from 5 s (4 atoms, 420 k-points, light settings) to 2.8 min (8 atoms, 210 k-points, spin-polarised, light settings) on 4 vCPUs, summing to 9.0 min.", "r²SCAN relaxation (4 atoms, 400 k-points, 8 steps): 58 s on 4 vCPUs (Intel Xeon 6975P-C).", "r²SCAN relaxation (4 atoms, 2,352 k-points, 15 steps): 2.2 min on 16 vCPUs (Intel Xeon 6975P-C).", "r²SCAN single point with band energies (4 atoms, 480 k-points, bands at 369 k-points): 48 s on 4 vCPUs (AMD EPYC 7R13).", "Together these used 79 vCPU-minutes."]}}